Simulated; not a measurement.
{"formula": "NiSi", "space_group": "Pnma", "property": "relaxed structure and ground state", "method": {"name": "r²SCAN0", "program": "dft", "in_general": "The crystal is relaxed with density functional theory in a plane-wave PAW code, using r²SCAN0, a hybrid of r²SCAN with a quarter of exact exchange, with spin. DFT starts from a learned potential's guess (PET-MAD or PET-OMat) where that lies near the starting structure, and from the starting structure too where the guess goes far. A few collinear magnetic orders are tried wherever a moment survives, and the relaxation keeps the starting symmetry unless such an order lowers it. All this is at 0 K, for perfectly ordered crystals, without zero-point energy, spin–orbit coupling, a Hubbard U or long-range dispersion forces. Here r²SCAN relaxes each crystal first and searches its magnetic orders. r²SCAN0 then relaxes it again on a coarser k-mesh, and its energy is corrected to the usual mesh by the change that r²SCAN shows between the two. In HSE06, where we tested it, that leaves an error of about 2 meV per atom in an insulator, and up to 20 in a metal. Where both functionals give a crystal no moments and a gap of over 0.15 eV, and r²SCAN shows that the coarser mesh displaces its structure, that is corrected in the same way.", "caveats": ["Elemental Ni's magnetic order and energy are in doubt, since its d orbitals have several states. In our tests in HSE06, a ferromagnet of lower symmetry lay 0.05 eV per atom below the cubic one that was compared."]}, "notes": ["r²SCAN0 began from r²SCAN's result, and ran on a coarser k-mesh. Its energy is corrected to the usual mesh by the change that r²SCAN shows between the two, which in a metal leaves it uncertain by 5 to 20 meV per atom.", "Elemental Ni's magnetic order and energy are in doubt, since its d orbitals have several states. In our tests in HSE06, a ferromagnet of lower symmetry lay 0.05 eV per atom below the cubic one that was compared."], "values": {"volume_Å3_per_atom": 11.56, "density_g_per_cm3": 6.23, "formation_energy_eV_per_atom": -0.446, "band_gap_eV": 0.0, "magnetic_order": "none"}, "structure": {"cell": {"a": 5.062, "b": 3.336, "c": 5.477}, "sites": [["Ni", "4c", 0.0076, 0.25, 0.1875], ["Si", "4c", 0.1796, 0.25, 0.587]], "relaxed_in": "r²SCAN0", "starting_structure": "a measured one from the Crystallography Open Database", "before_relaxation": {"space_group": "Pnma", "cell": {"a": 5.173, "b": 3.338, "c": 5.605}, "sites": [["Ni", "4c", 0.0078, 0.25, 0.1875], ["Si", "4c", 0.1787, 0.25, 0.5825]]}}, "measured": ["Measured at an unlisted temperature: a = 5.173 Å, b = 3.338 Å and c = 5.605 Å (Lord et al., Journal of Applied Crystallography, 2015; COD 2300558). The relaxed volume is 4.4% smaller. In the measured cell, the relaxed fractional coordinates put every atom within 0.03 Å of its measured place."], "notes_on_the_results": {"notes": ["Relaxed NiSi: space group Pnma, 8 atoms in the primitive cell, 11.56 Å³ per atom, 6.23 g/cm³", "Neighbours: Ni has 6 Si at 2.24 to 2.36 Å and 4 Ni (2 at 2.62 and 2 at 2.65 Å). Si has 6 Ni at 2.24 to 2.36 Å and 2 Si at 2.65 Å.", "Formation energy: −0.446 eV per atom, from fcc Ni (space group Fm-3m, antiferromagnetic in the lowest state that our search found in r²SCAN0, unlike the real metal) and Si (space group Fd-3m).", "Magnetism: no moments. No lower state with moments came from a search in r²SCAN, or from a start with high spins in r²SCAN0.", "r²SCAN had relaxed the crystal to 11.89 Å³ per atom.", "Band gap (r²SCAN0): none, so it is a metal."]}, "run_times": {"this_calculation": ["r²SCAN single point, 7 runs (8 atoms): from 3 s (128 k-points) to 8 s (924 k-points) on 4 vCPUs (AMD EPYC), summing to 39 s.", "r²SCAN relaxation (8 atoms, 400 k-points, 8 steps): 22 s on 16 vCPUs (AMD EPYC).", "r²SCAN0 single point, 3 runs (8 atoms, 128 k-points): from 30 s to 2.8 min (spin-polarised) on 16 vCPUs, summing to 4.9 min.", "r²SCAN0 relaxation (8 atoms, 128 k-points, 5 steps): 2.6 min on 16 vCPUs (Intel Xeon).", "Together these used 2.1 vCPU-hours."]}}